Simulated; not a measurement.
{"film": "amorphous In–Ga–Zn oxide (In:Ga:Zn = 4:1:1)", "defect": "one added H", "series": "Added H atoms in amorphous In–Ga–Zn oxide (In:Ga:Zn = 4:1:1), from site to site", "method": "Plane-wave PAW DFT in our DFT code, at the one k-point (¼, ¼, ¼) and at the film's own fixed lattice. r²SCAN found the structures, with the middle of a smooth cutoff at 330 eV in the searches and then at 540 eV. HSE06, DD-PBE0 and HISS are single points at those structures, at 510 eV. DD-PBE0 has 1/ε∞ = 0.257 of exact exchange, by the film's calculated ε∞, and HISS is a double range-separated hybrid. An even number of electrons was relaxed without spin, and then tested for a lower magnetic state in r²SCAN, but in the hybrids only at saddles with a narrow gap. \"HSE06, relaxed\" is no single point, but has each structure converged again in HSE06. At each charge DFT relaxed starting structures about the site, and for a full shell that stayed there a learned potential proposed more. The lowest form at the site was taken, which needn't be the lowest in the cell. Where hops were searched, it then settled, step by step, into any lower minimum that it reaches with its electrons kept, either over less than 0.2 eV or, if that minimum is no hop away, by a way no higher than its lowest hop. Values are for the settled form unless they say otherwise. H was searched throughout one sphere, of radius 3.5 Å about an O, so its forms lie at different places. At +1 it's a hydroxyl. At −1 it was searched as H⁻ on metal, and separately as a hydroxyl beside two electrons that metals trap within 4.2 Å of the H, and a level takes the lower of those in each method unless it says otherwise. That second search mostly began by drawing two metals together as the O between them made way. It had no learned potential, hops or settling, so how fast its form arises is unknown, and charge 0 wasn't started from it. A formation energy has the Fermi level at the conduction edge, counts O from ½O₂ and H from ½H₂ at rest, and has Kumagai and Oba's correction for a charge's images. A level (q/q′) is the Fermi level at which those charges tie. Levels are counted from the same method's conduction edge in the perfect cell, with its atoms at rest, so a negative one is in the gap and a positive one in the band. That edge is at Γ, from a 2×2×2 mesh. Electrons that spread over more than a quarter of the atoms are the band's, and give no value. Atoms' shares and charges, lengths and harmonic wavenumbers are r²SCAN's. A free energy adds the ideal gas and three modes for each atom that comes or goes, and no other change in the film's vibrations or edges. To see whether the glass itself had relaxed, each full shell's form was undone, with any missing O put back in the best of up to 25 holes. A form one hop away wasn't, and may include such a gain. It's the end of one of the lowest few hops, and others may end lower. In, Ga and Zn count as bonded to O within 2.65, 2.35 and 2.5 Å, and to H within 2.45, 2.2 and 2.25. A bond to O is broken or made if it passes that by 0.15 Å on both sides. Coordinates are in Å from the O, the vacant site, the H or the middle of two H.", "film's_making": "The film is modelled by 7 cubic, periodic and stoichiometric cells of 174 atoms, with no surface and no hydrogen of their own. A learned potential cooled each from a melt, at 10 K/ps from 1,900 to 700 K, at no pressure. 1 more of this film's cells was dropped for beginning to crystallise. r²SCAN relaxed the cells to zero pressure, though a cube keeps a shear stress of about 1 GPa, and aged them: it put a vacancy (neutral, and +2) or a proton at each O, or a hydride beside each metal atom, relaxed, undid that and relaxed again, and kept any form that was over 0.04 eV lower with no O–O or metal–metal bond. A wider search can still find lower ones. A sputtered or ALD film isn't made so, and its structure may differ.", "known_errors": "At 34 sites r²SCAN's search was repeated with twice the effort and another seed. Of their 60 forms, 49 kept their energy within 0.05 eV. Seven came out lower, by up to 0.4 eV (about 30% of r²SCAN's gap), and four higher, by up to 0.75. Forms in five compositions were relaxed again in cells eight times as large, in r²SCAN at the lower cutoff and with no new search. Some bare vacancies then gave their electrons to the band, and fell by 0.4 to 1.5 eV (30% of r²SCAN's gap or more), so the small cell can hold forms that a film wouldn't. They were all three neutral ones whose filled level lay within 0.3 eV of the conduction edge, three of 13 from there to 0.7, and seven of nine at +1 within 0.6, but none of 13 deeper forms. With electrons kept at the defect, 39 levels moved by 0.05 eV (root mean square; 4% of that gap), and 81 formation energies by 0.06, but 20 others, in which more than five atoms move over 0.5 Å, by 0.18 (15%). At the same structures, 16 r²SCAN levels differed in VASP by 0.04 eV, and 40 formation energies by 0.07 (root mean squares; 3 and 5% of the gap). From each method's conduction edge, 29 levels lay on average 0.57 eV higher in r²SCAN than in the RPA with G₀W₀'s edge, and 0.40 higher in HSE06 (19 and 14% of G₀W₀'s gap). DD-PBE0's and HISS's differed from the RPA's by 2 and 5% of it (root mean squares), though their gaps are 17% wider. Those tests were made before the hydroxyl was searched at −1. With about twice the starts its energy stayed within 0.05 eV at 17 of 24 sites, fell at six, by up to 0.3 eV (about 25% of r²SCAN's gap), and rose at one, by 0.4. A site then also starts from the whole cell's other minima, which lowered about one in eight, by a median of 0.3 eV and up to 1.2. Others may be missed by as much. In cells eight times as large, 20 forms with two electrons trapped beside one H were relaxed again too. Five of the nine whose filled level lay over r²SCAN's conduction edge or within 0.3 eV of it gave them to the band, but none of 11 deeper ones. With their electrons kept, their levels moved by 0.05 eV (root mean square; 3% of r²SCAN's gap). With the hydroxyl, 13 r²SCAN levels differed in VASP by 0.02 eV (2% of the gap), and 11 lay on average 0.57 eV over the RPA's, HSE06's 0.36 over, DD-PBE0's 0.04 under and HISS's 0.06 over (19, 12, 1 and 2% of G₀W₀'s gap). The correction for images puts its whole charge at the H, which by a model of two point charges lowers its level by about 0.02 eV.", "lab_check": "We found no measured thermodynamic level or formation energy of this defect in an amorphous film, so those and their trends with composition are unchecked. r²SCAN and HSE06 make H a shallow donor in crystalline ZnO, In₂O₃ and β-Ga₂O₃, as H or muonium is observed to be, while DD-PBE0 and HISS put its (+1/−1) level 0.3 eV under β-Ga₂O₃'s conduction edge. In dense amorphous InGaZnO₄ each method makes the lowest H⁺ stabler than the lowest H⁻ up to the conduction edge, in all eight cells, and in HSE06 no neutral atom was stable at any of 58 sites, as measured carriers and muons imply. A hydroxyl beside two trapped electrons, which was searched after that check, is stabler than the cell's lowest H⁺ at the edge in one of them in DD-PBE0 and HISS, and in none in r²SCAN or HSE06. With no bar set, H⁻'s filled level there (at the 50 or so sites where it stood out from the valence band) was on average 27% shallower in HSE06 than a measured state that grows with H but may be OH's, and 3 to 6% deeper in HISS and DD-PBE0. Five of hydrogen's harmonic wavenumbers in crystalline ZnO and In₂O₃ were 5.3% from measured ones in r²SCAN (root mean square, with the stretches' anharmonicity taken out), which just misses our bar of 5%. HSE06's gap of amorphous InGaZnO₄ is 21% under measured ones, and DD-PBE0's and HISS's are 8 to 9% over.", "cell": {"atoms": "In48 Ga12 Zn12 O102", "side_Å": 13.17, "film's_density_g/cm³": 6.37}, "site": "cell 6, site 143, an O that was chosen at random, apart from its cell's others", "cell's_gap_eV": {"r²SCAN": 1.11, "HSE06": 2.15, "DD-PBE0": 2.91, "HISS": 3.1, "HSE06, relaxed": 2.23}, "calculated_static_permittivity_in_the_correction": 14.0, "charges": [{"charge": "+1", "starting_structures": "52, of which 8 went to another place or bonding", "hydrogen_is": "a hydroxyl", "hydrogen": [{"nearest_O_Å": 0.988, "next_O_Å": 1.83, "between_those_O_Å": 2.81, "nearest_O's_metals": "In at 2.16 Å (6 O), In at 2.23 Å (5 O), In at 2.51 Å (6 O)", "Bader_charge_e": 0.62}], "from_the_chosen_site_Å": 3.54, "film's_change": {"furthest_move": "Ga by 1.14 Å", "move_over_0.5_Å": "1 Ga and 3 O", "bonds_broken": "1 In–O and 1 Ga–O", "bonds_made": "2 Ga–O"}, "atoms_within_3.5_Å_xyz": "H 0.00 0.00 0.00; O -0.03 0.10 -0.98; O -0.21 0.06 1.82; Ga 0.54 1.73 1.85; In -2.11 -0.54 -1.41; O -0.20 2.69 0.46; In 1.80 0.00 -2.13; O -2.71 -1.13 0.55; In 0.20 2.51 -1.66; O -2.56 1.43 -1.01; O 0.03 -2.96 0.99; O 2.37 1.32 1.85; O 2.39 1.88 -1.28; In 0.45 -1.88 2.72; In -2.22 -0.11 2.50", "H's_wavenumbers_cm⁻¹": [3287, 1103, 848], "formation_energy_eV": {"r²SCAN": -1.36, "HSE06": -1.22, "DD-PBE0": -0.89, "HISS": -0.86}, "of_which_the_images'_correction_in_r²SCAN_eV": 0.1, "a_lower_form_one_hop_away": {"hop": "the proton moves to another O", "barrier_in_r²SCAN_eV": 0.77, "formation_energy_eV": {"r²SCAN": -1.6, "HSE06": -1.48, "DD-PBE0": -1.15, "HISS": -1.17, "HSE06, relaxed": -1.41}}}, {"charge": "0", "searched_without": "any start from the hydroxyl beside trapped electrons, which with one electron may be a form too, and the lowest", "starting_structures": "2, of which 1 trapped their charge elsewhere in the film and 1 gave electrons to the conduction band", "no_form": "r²SCAN found none here, and the hybrids weren't tried."}, {"charge": "−1", "searched_as": "H⁻ on metal", "starting_structures": "45, of which 10 went to another place or bonding and 16 gave electrons to the conduction band", "hydrogen_is": "H on metal", "hydrogen": [{"nearest_O_Å": 2.522, "its_metals": "Ga at 1.64 Å (3 O), In at 1.98 Å (5 O)", "Bader_charge_e": -0.48}], "from_the_chosen_site_Å": 2.64, "film's_change": {"furthest_move": "O by 1.40 Å", "move_over_0.5_Å": "2 O and 1 In", "bonds_broken": "2 In–O and 1 Ga–O", "bonds_made": "1 In–O"}, "atoms_within_3.5_Å_xyz": "H 0.00 0.00 0.00; Ga -0.36 1.10 1.16; In 0.80 -0.09 -1.82; O -1.23 0.52 -2.14; O -1.28 -0.04 2.21; O 1.39 1.25 1.87; O 1.47 1.91 -1.25; O 2.45 -0.92 -0.77; O -1.15 2.56 0.34; In 2.88 1.01 0.27; In -0.73 2.59 -1.86; O 0.32 -1.89 -2.79; In -3.09 -0.49 -1.33; O 1.54 -2.18 2.26", "H's_wavenumbers_cm⁻¹": [1720, 875, 729], "highest_filled_Kohn–Sham_level_with_over_8%_on_H,_where_near_or_over_the_valence_edge_eV": {"HSE06, relaxed": -2.29}, "formation_energy_eV": {"r²SCAN": 1.99, "HSE06": 1.91, "DD-PBE0": 1.57, "HISS": 1.57, "HSE06, relaxed": 1.87}, "of_which_the_images'_correction_in_r²SCAN_eV": 0.08, "to_add_for_a_free_energy_eV": {"for its H, against 0.05 bar of H₂": {"100 °C": 0.32}}}, {"charge": "−1", "searched_as": "a hydroxyl beside two trapped electrons", "starting_structures": "100, of which 59 gave electrons to the conduction band, 8 trapped their charge elsewhere in the film and 7 went to another place or bonding", "hydrogen_is": "a hydroxyl", "hydrogen": [{"nearest_O_Å": 1.025, "next_O_Å": 1.43, "between_those_O_Å": 2.45, "nearest_O's_metals": "In at 2.04 Å (6 O), In at 2.10 Å (6 O)", "Bader_charge_e": 0.63}], "trapped_electrons": {"of_the_highest_filled_level": "In with 3 O has 17% (and gains 0.57 e), In with 3 O has 15% (and gains 0.57 e)", "closest_of_those_metals": "In–In at 2.74 Å, against 3.21 in the perfect film"}, "from_the_chosen_site_Å": 3.16, "film's_change": {"furthest_move": "O by 3.69 Å", "move_over_0.5_Å": "11 O, 6 In and 1 Ga", "bonds_broken": "13 In–O, 1 Ga–O and 2 Zn–O", "bonds_made": "8 In–O, 3 Ga–O and 1 Zn–O"}, "atoms_within_3.5_Å_xyz": "H 0.00 0.00 0.00; O 0.69 0.69 0.32; O -0.93 -0.98 -0.45; Zn -1.66 0.39 -1.76; In 2.45 -0.32 0.25; In 0.38 1.38 2.28; O -1.71 1.08 1.86; In -2.47 -0.87 1.01; O 1.79 -1.96 -0.96; O -1.11 2.31 -1.20; In -0.13 -2.73 -1.21; O -3.31 0.51 -0.49; O 2.89 0.43 -1.90", "H's_wavenumbers_cm⁻¹": [2516, 1265, 1102], "trapped_electrons'_Kohn–Sham_level_eV": {"r²SCAN": -0.77, "HSE06": -1.43, "DD-PBE0": -2.15, "HISS": -2.05, "HSE06, relaxed": -1.57}, "formation_energy_eV": {"r²SCAN": 0.61, "HSE06": 0.16, "DD-PBE0": -0.18, "HISS": -0.39, "HSE06, relaxed": 0.13}, "of_which_the_images'_correction_in_r²SCAN_eV": 0.05, "relaxed_at_+1,_in_r²SCAN_at_the_lower_cutoff": {"over_the_form_given_at_+1_eV": 1.79, "film's_furthest_atom_from_its_first_place_Å": 3.73}}], "level_(+1/−1)_from_the_conduction_edge_eV": {"r²SCAN": 0.99, "HSE06": 0.69, "DD-PBE0": 0.36, "HISS": 0.23}, "that_level_with_each_form_at_−1_eV": {"searched as H⁻ on metal": {"r²SCAN": 1.68, "HSE06": 1.56, "DD-PBE0": 1.23, "HISS": 1.21}, "searched as a hydroxyl beside two trapped electrons": {"r²SCAN": 0.99, "HSE06": 0.69, "DD-PBE0": 0.36, "HISS": 0.23}}, "that_level_with_the_lower_forms_one_hop_away_eV": {"r²SCAN": 1.1, "HSE06": 0.82, "DD-PBE0": 0.49, "HISS": 0.39, "HSE06, relaxed": 0.77}, "stable_charge_at_the_conduction_edge,_before_any_hop": {"r²SCAN": "+1", "HSE06": "+1", "DD-PBE0": "+1", "HISS": "+1"}, "those_methods_agree_on_it": true, "notes": ["At charge +1, relaxing in HSE06 led to another structure, with a move of 0.6 Å, so that has no value.", "At charge +1, it settled outside the places or the bonding that were searched, and the values are for where it went.", "At charge +1, the film doesn't go back once the defect is undone, but in r²SCAN stays 0.13 eV over where it began.", "In the first form at −1, the film doesn't go back once the defect is undone, but in r²SCAN stays 0.13 eV over where it began.", "In the second form at −1, a start whose charge was trapped further off, and so doesn't count as this defect's, lay 0.3 eV lower in the search.", "In the second form at −1, the film doesn't go back once the defect is undone, but in r²SCAN stays 1.96 eV over where it began."], "note_on_the_runs": "A run of rough relaxations has up to four, with the time of all and the steps of the longest.", "run_times": ["rough r²SCAN relaxations of a search, in our DFT code, 34 runs (174 to 175 atoms): 55 to 605 s each on 8 vCPUs (AMD EPYC, Intel Xeon).", "relaxations with a learned potential, and not DFT, 2 runs (175 atoms): 3 to 6 s each on one shared H100.", "r²SCAN relaxation and single point, in our DFT code, 7 runs (174 to 175 atoms): 234 to 547 s each on 8 vCPUs (AMD EPYC, Intel Xeon).", "single points in HSE06, DD-PBE0, HISS, with the search for lower states, in our DFT code, 3 runs (174 to 175 atoms): 40 to 51 s each on one H200.", "HSE06 relaxation and single point, in our DFT code, 3 runs (174 to 175 atoms): 23 to 36 s each on one H200.", "r²SCAN force constants by finite differences, in our DFT code, 3 runs (175 atoms): 271 to 1,689 s each on 8 vCPUs (AMD EPYC, Intel Xeon).", "the molecule H₂ in each method, in our DFT code (2 atoms): 136 s on one H200.", "rough r²SCAN relaxations of a search, in our DFT code, 27 runs (174 to 175 atoms): 159 to 3,667 s each on 4 vCPUs (AMD EPYC, Intel Xeon).", "single points in HSE06, DD-PBE0, HISS, with the search for lower states, in our DFT code (175 atoms): 60 s on one H100.", "HSE06 relaxation and single point, in our DFT code (175 atoms): 25 s on one H100.", "single points in r²SCAN, HSE06, DD-PBE0, HISS, with the search for lower states, in our DFT code (174 atoms): 136 s on one H200.", "single points in HSE06, with the search for lower states, in our DFT code (174 atoms): 39 s on one H200."]}